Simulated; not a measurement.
{"formula": "Zr3S", "space_group": "Cmcm", "property": "optical response and colour of a metal", "method": {"name": "r²SCAN", "program": "dft", "known_error": "In our tests on 21 metals, its reflectance near 633 nm missed the measured one by 4 percentage points in the median, but by 19 to 28 in copper, TiN and AuAl₂, and in an earlier test by 38 in VN."}, "notes": ["The spectrum is that of independent particles, without local fields or spin–orbit coupling. The free electrons' damping isn't calculated, but taken as 0.1 eV. The transitions between bands are smeared by 0.1 eV, and their lifetimes, which would smooth peaks and dips, are left out.", "A reflectance is a flat surface's at normal incidence, and the colour is that of its mirror reflection in daylight. They and ε are means over polarisations. The film is free-standing and has that mean ε, and the sunlight is AM1.5G. The sphere is far smaller than the wavelength, and a value for a range is a mean over photon energy.", "The lowest plasmon is taken as the first energy at which ε₁ rises through zero with an ε₂ under 2, or under 5 if that zero is sharp. The strongest peak of energy loss can lie far higher."], "caution": "The crystal's structure or ground state is in some doubt; see the notes after the results.", "structure": {"cell": {"a": 3.634, "b": 10.164, "c": 8.474}, "sites": [["Zr", "4c", 0, 0.057, 0.25], ["Zr", "8f", 0, 0.3603, 0.046], ["S", "4c", 0, 0.7702, 0.25]], "relaxed_in": "r²SCAN", "starting_structure": "a calculated one from the Alexandria database"}, "values": {"unscreened_plasma_energy_of_free_electrons_eV": 2.62, "least_unscreened_plasma_energy_over_polarisations_eV": 2.41, "polarisation_of_plasmon_and_onset": "along a", "lowest_plasmon_eV": 7.79, "interband_onset_eV": null, "reflectance_percent": {"450 nm": 53, "550 nm": 54, "633 nm": 56, "650 nm": 56}, "permittivity_at_633_nm": {"ε1": 0.44, "ε2": 25}, "interband_ε2": {"0.5 eV": 67, "0.75 eV": 47, "1 eV": 36, "1.25 eV": 33, "1.5 eV": 33, "2 eV": 25, "3 eV": 15, "5 eV": 9.1}, "colour_CIELAB": {"L*": 79, "a*": 2, "b*": 2, "C*": 3}, "sunlight_absorbed_by_an_opaque_piece_percent": 42, "daylight_through_a_10_nm_film_percent": 21, "width_of_hyperbolic_range_eV": 0.0, "absorption_of_a_small_sphere_in_water_um2_per_um3": {"400 to 700 nm": 14, "700 to 1350 nm": 4.2}, "mean_interband_ε2_from_800_to_2500_nm": 41}, "ground_state": {"method": "r²SCAN", "program": "dft", "energy_above_hull_meV_per_atom": 28, "magnetic_order": "none"}, "notes_on_the_results": {"notes": ["The free electrons' plasma energy is 2.62 eV (2.7 along a, 2.7 along b and 2.4 along c). The plasmon is given for light polarised along a, where the crystal conducts best. That polarisation's ε₁ first rises through zero at 0.38 eV, but with an ε₂ of 100 that is too damped to count as a plasmon. The lowest zero that is sharp, or has little loss, is the plasmon at 7.79 eV. By axis, the lowest plasmons are: 7.79 eV (a zero at 0.38 eV is too damped) along a, none under 8 eV (a zero at 0.47 eV is too damped) along b and 7.61 eV (a zero at 0.36 eV is too damped) along c.", "For light polarised along a, the ε₂ of the transitions between bands is already over 1 at 0.3 eV, the lowest energy that is looked at, so no onset is given. A clear window, in which it stays under 1 just above the plasmon, is looked for only where the plasmon lies under 5 eV.", "At 633 nm, by axis, ε is −1.5 + 19i along a, −0.78 + 36i along b and 3.6 + 20i along c. Depending on the polarisation, it reflects 55% along a, 63% along b and 51% along c, a contrast of 12 points.", "The absorption of a small sphere of it in water has no strong, clear peak between 0.5 and 5 eV, but rises to 58 μm² per μm³ by 5 eV. The sphere's plasmon needs ε₁ near −3.5 and a small ε₂.", "From 1.49 eV to 3.54 eV, ε₁ is negative for one polarisation and positive for another, and that is the widest of several such stretches. But to count as hyperbolic it has to be larger in size than ε₂ in both, and no such range is 0.05 eV wide. Within that stretch it comes nearest at 2.34 eV, where ε is 0.93 + 16i along a, −4.4 + 22i along b and 3.5 + 18i along c.", "The remaining notes are on the crystal's structure and ground state.", "Learned potentials relaxed some other structures of this formula and put them higher, and DFT didn't calculate them, so one may still be lower."]}, "run_times": {"this_property": ["r²SCAN single point with independent-particle optics (8 atoms, 432 k-points, 76 empty bands): 19 min on 4 vCPUs (AMD EPYC)."]}}